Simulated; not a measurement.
{"formula": "Ba9In4H", "space_group": "I4/m", "property": "plasma frequency and Fermi velocity", "method": {"name": "r²SCAN", "program": "The DFT code and BoltzTraP2 26.3.1", "known_error": "In our tests on 28 metals, its plasma frequencies missed the measured ones by 13% in the median and were mostly too high, most of all in the magnets Fe and FeSn, at 1.7 and 2.6 times the measured."}, "notes": ["BoltzTraP2 interpolated the bands from 1076 irreducible k-points. The sums over the Fermi surface are at 300 K, without spin–orbit coupling. The plasma frequency is Drude's, unscreened. All electrons are taken to have one mean free path λ, which isn't calculated. Correlations that make electrons heavier are left out.", "These are the figures of the magnetic order that is given, and can change much with that order."], "caution": "The crystal's structure or ground state is in some doubt; see the notes after the results.", "values": {"plasma_frequency_eV": 1.45, "rms_fermi_velocity_1e5_m_per_s": 1.65, "resistivity_times_mean_free_path_1e-16_ohm_m2": 42.9, "lowest_plasma_frequency_eV": 1.4, "highest_plasma_frequency_eV": 1.48, "resistivity_times_mean_free_path_along_best_axis_1e-16_ohm_m2": 42.4, "resistivity_times_mean_free_path_along_worst_axis_1e-16_ohm_m2": 43.9, "spin_polarisation_of_current_percent": -7}, "structure": {"cell": {"a": 14.068, "c": 5.953}, "sites": [["Ba", "2a", 0, 0, 0], ["Ba", "8h", 0.1157, 0.3702, 0], ["Ba", "8h", 0.3172, 0.6079, 0], ["In", "8h", 0.0993, 0.7613, 0], ["H", "2b", 0, 0, 0.5]], "relaxed_in": "r²SCAN", "starting_structure": "a calculated one from the Materials Project"}, "ground_state": {"method": "r²SCAN", "program": "dft", "energy_above_hull_meV_per_atom": 3, "magnetic_order": "ferromagnetic", "kind_of_order_is_decided_in_this_method": false}, "notes_on_the_results": {"notes": ["The plasma frequency is 1.48 eV in the ab plane and 1.40 along c, with a root mean square of 1.45.", "The resistivity times λ is 42.4 × 10⁻¹⁶ Ω m² in the ab plane and 43.9 along c, with a harmonic mean of 42.9.", "The mean plasma frequency is 0.99 eV for the majority spin and 1.06 eV for the minority spin, which add in squares. In these sums the two spins have 0.58 and 0.67 states per eV and atom, with root-mean-square velocities of 1.64 and 1.65 × 10⁵ m/s. With one relaxation time, the current's spin polarisation is 7%, in favour of the minority spin.", "The remaining notes are on the crystal's structure and ground state.", "The magnetic order is undecided, since the lowest states are too close to rank with confidence. DFT often gives a metal weak moments that the real one lacks, so this one's may not be real."]}, "run_times": {"this_property": ["r²SCAN single point with band energies, 9 runs (14 atoms, 160 k-points, spin-polarised): from 62 s (bands at 28 k-points) to 4.2 min (bands at 1,076 k-points) on 16 vCPUs (AMD EPYC), summing to 18 min.", "BoltzTraP2, band interpolation and Boltzmann transport, 5 runs (14 atoms, 16 bands): from 3 s (28 irreducible k-points) to 10 s (1,076 irreducible k-points) on 4 vCPUs, summing to 23 s.", "Together these used 4.8 vCPU-hours."]}}